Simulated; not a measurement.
{"formula": "Ti4AlSi7", "space_group": "I-4m2", "property": "orbital make-up of the electronic states", "method": {"name": "r²SCAN, with Löwdin's projections of the states", "program": "our DFT code", "known_error": "In our tests on 61 crystals, our DFT code and VASP agreed within 0.05 eV on a centre and 1 point on a share nine times in ten, but another choice of orbitals often changes a share by 10 to 60% of itself, and typically moves a centre by 0.1 eV, or by 0.3 for an early metal's d and 0.7 for a metal's p."}, "notes": ["Our DFT code projects the states on free atoms' orbitals, made orthogonal by Löwdin's method, and our own script averages over energy, so counts and shares are approximate.", "A shell's centre is the mean energy of the middle 80% of its filled states, over all its element's atoms, and its marks are the means around their 10% and 90% points. Its count includes its share of the bonds, so a formally empty shell has one too.", "Energies are from the Fermi level, and states are counted down to −17 eV. A shell may have gaps between its marks, so its centre is a mean and needn't be a level. Weight in a distant band can pull a mark far out, and the centre too.", "Densities of states are of both spins, and are converged to about 5%, except beside narrow peaks and in dips. Those at the Fermi level are averaged over about 0.1 eV, so beside a steep edge they take in its tail.", "The rest of the states lies in shells that aren't named, such as most elements' outer s, or in no orbital, as between the atoms. Most metals' empty p shells aren't projected on, so their neighbours' counts and shares take in part of that weight."], "structure": {"cell": {"a": 3.569, "c": 27.042}, "sites": [["Ti", "4e", 0, 0, 0.1768], ["Ti", "4f", 0, 0.5, 0.0762], ["Al", "2a", 0, 0, 0], ["Si", "2b", 0, 0, 0.5], ["Si", "2c", 0, 0.5, 0.25], ["Si", "2d", 0, 0.5, 0.75], ["Si", "4e", 0, 0, 0.3471], ["Si", "4f", 0, 0.5, 0.5933]], "relaxed_in": "r²SCAN", "starting_structure": "a calculated one, made by putting other elements into a structure from the Materials Project or the Crystallography Open Database and relaxing it with the learned potential PET-OMat"}, "values": {"filled_shells": {"Ti 3d": {"electrons_per_atom": 3.2, "centre_eV": -2.19, "lower_mark_eV": -6.1, "upper_mark_eV": -0.5}, "Al 3p": {"electrons_per_atom": 2.1, "centre_eV": -4.64, "lower_mark_eV": -10.2, "upper_mark_eV": -1.1}, "Si 3p": {"electrons_per_atom": 2.8, "centre_eV": -4.15, "lower_mark_eV": -8.9, "upper_mark_eV": -1.5}}, "states_at_the_fermi_level_per_eV_per_atom": 0.27, "mean_states_per_eV_per_atom_in_ranges_from_the_fermi_level": {"−1.5 to 0 eV": 0.41, "−0.3 to 0 eV": 0.28, "0 to 0.3 eV": 0.19, "0 to 1.5 eV": 0.39}, "shares_at_the_fermi_level_percent": {"Ti 3d": 74, "Si 3p": 18, "Al 3p": 2, "the rest": 6}, "states_at_the_fermi_level_per_eV_per_atom_of_its_element": {"Ti 3d": 0.6, "Al 3p": 0.055, "Si 3p": 0.084}}, "ground_state": {"method": "r²SCAN", "program": "our DFT code", "energy_above_hull_meV_per_atom": 0, "magnetic_order": "none"}, "notes_on_the_results": {"notes": ["Within 1.5 eV of the Fermi level the density of states, per eV and atom and averaged over about 0.1 eV, is highest (0.67) at +1.30 eV. Within 1.5 eV of the Fermi level it is lowest (0.15) at +0.35 eV."]}, "run_times": {"this_property": ["Our DFT code, r²SCAN single point with density of states (12 atoms, 10×10×10 k-mesh, 19×19×19 k-mesh for the density of states): 56 s on 16 vCPUs (AMD EPYC)."]}}